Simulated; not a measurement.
{"formula": "K6Cl5F", "space_group": "C2/m", "property": "Bader charges", "method": {"name": "r²SCAN+rVV10, with Bader's analysis of the density", "program": "our DFT code", "known_error": "In our tests on over 100 crystals, our DFT code's and VASP's mean charges of an element differed by 0.01 e in the median, and by about 0.3 e at most, in perchlorates, where our DFT code's match a calculation with all the electrons."}, "notes": ["A Bader charge is not an oxidation state: in a salt it's usually smaller, and in an alloy it also counts how the atoms share the space.", "Our own script averages the atoms' charges, and gives any maximum of the density on a bond between two like atoms of a non-metal or metalloid to those atoms.", "The remaining notes are on the crystal's structure and ground state.", "The gap of a halide in r²SCAN+rVV10 is typically 25 to 35% too narrow, by our tests."], "structure": {"cell": {"a": 7.468, "b": 12.922, "c": 7.446, "beta": 109.62}, "sites": [["K", "4i", 0.2722, 0, 0.7347], ["K", "8j", 0.2332, 0.3453, 0.736], ["Cl", "2a", 0, 0, 0], ["Cl", "4g", 0, 0.3279, 0], ["Cl", "4h", 0, 0.166, 0.5], ["F", "2d", 0, 0.5, 0.5]], "relaxed_in": "r²SCAN+rVV10", "starting_structure": "a calculated one from the Alexandria database"}, "values": {"mean_charges_e": {"K": 0.85, "Cl": -0.84, "F": -0.89}, "mean_basin_volumes_Å3": {"K": 21.1, "Cl": 37.8, "F": 22.2}}, "ground_state": {"method": "r²SCAN+rVV10", "program": "our DFT code", "energy_above_hull_meV_per_atom": 30, "magnetic_order": "none"}, "run_times": {"this_property": ["Our DFT code, r²SCAN+rVV10 single point with Bader charges (12 atoms, 5×5×5 k-mesh): 15 s on 16 vCPUs (Intel Xeon)."]}}